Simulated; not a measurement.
{"formula": "Li8CeS6", "space_group": "R-3", "property": "band gap", "method": {"name": "HSE06, without phonons or spin–orbit coupling, but for the values that name the coupling", "program": "dft", "known_error": "In our three tests on gaps that end in an empty f level, HSE06 without spin–orbit coupling lay 0 to 1.1 eV above the measured optical gap."}, "notes": ["Coordinates of k are in the reciprocal axes of the conventional cell.", "The remaining notes are on the crystal's structure and ground state.", "r²SCAN leaves the 4f electron of trivalent Ce at the Fermi level, which can make an insulator a metal. A partly filled 4f shell has several states in r²SCAN, and a calculation can end in one that is up to 0.1 eV per atom above the lowest."], "caution": "The crystal's structure or ground state is in some doubt; see the notes after the results.", "values": {"band_gap_eV": 2.58, "gap_type": "indirect", "valence_top_at": "Γ", "conduction_bottom_at": "zone-boundary point k = (0, 0, 1.5)", "least_direct_gap_eV": 2.69, "least_direct_gap_at": "Γ", "band_gap_with_spin_orbit_eV": 2.49}, "structure": {"cell": {"a": 6.846, "c": 19.334}, "sites": [["Li", "6c", 0, 0, 0.3376], ["Li", "18f", 0.0079, 0.351, 0.8769], ["Ce", "3a", 0, 0, 0], ["S", "18f", 0.0052, 0.3268, 0.0817]], "relaxed_in": "r²SCAN", "starting_structure": "a calculated one from the Alexandria database"}, "ground_state": {"method": "r²SCAN", "program": "dft", "energy_above_hull_meV_per_atom": 9, "band_gap_eV": 1.52, "magnetic_order": "none"}, "notes_on_the_results": {"notes": ["The gap with spin–orbit coupling is HSE06's, less the 0.09 eV that the coupling takes from the gap in r²SCAN on this structure.", "The remaining notes are on the crystal's structure and ground state.", "Its Ce comes out tetravalent, with no moment, which is doubtful in a compound without N, O, F or Cl: in our tests Ce was trivalent in all 30 such compounds that had a gap and a measured structure, though most of their formulas ask for that. So the real crystal, if it exists, may have moments on Ce, and then a narrower gap or none, whatever the method's usual error."]}, "run_times": {"this_property": ["HSE06 single point with band energies (15 atoms, 50 k-points, bands at 6 k-points): 1.8 min on 16 vCPUs (AMD EPYC).", "r²SCAN+SOC single point with band energies (15 atoms, 50 k-points, with a search for the band edges over many further k-points): 10 s on 16 vCPUs (AMD EPYC).", "Together these used 31 vCPU-minutes.", "Of these, the runs added for a study of the band edges with spin–orbit coupling (methods run: r²SCAN+SOC) used 2.7 vCPU-minutes.", "A calculation may also rest on runs that weren't added for it."]}}